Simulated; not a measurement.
{"formula": "SrPd2SnAs", "space_group": "P4/nmm", "property": "electric field gradients and quadrupole couplings", "method": {"name": "r²SCAN", "program": "dft", "known_error": "In our tests on 74 crystals, 83 quadrupole couplings of various elements lay typically 10% from the measured ones, and within 25% four times in five, though small ones can be far off."}, "notes": ["The gradients are for atoms at rest. Vzz is the tensor's principal value of largest size. A coupling is the size of eQVzz/h, for the isotope's tabulated quadrupole moment Q (Stone, IAEA, INDC(NDS)-0833, 2021). A site's number counts its element's sites in the structure's order.", "Spin–orbit coupling is left out, which can move the gradients at and beside Sn. In our tests it moved some heavy elements' by next to nothing, and Bi's in Bi₂Se₃ by over half."], "caution": "Some of these results are doubtful; see the notes after them.", "values": {"sites": {"Sr": {"Vzz_1e21_V_per_m2": -1.49, "asymmetry": 0.0, "isotope": "87Sr", "quadrupole_coupling_size_MHz": 11.0, "highest_NQR_line_MHz": 1.83}, "Pd1": {"Vzz_1e21_V_per_m2": null}, "Pd2": {"Vzz_1e21_V_per_m2": null}, "Sn": {"Vzz_1e21_V_per_m2": 1.48, "asymmetry": 0.0}, "As": {"Vzz_1e21_V_per_m2": -11.8, "asymmetry": 0.0, "Vzz_axis": "along c", "isotope": "75As", "quadrupole_coupling_size_MHz": 88.9, "highest_NQR_line_MHz": 44.4}}}, "structure": {"origin_choice": 2, "cell": {"a": 4.668, "c": 10.055}, "sites": [["Sr", "2c", 0.25, 0.25, 0.2666], ["Pd", "2a", 0.75, 0.25, 0], ["Pd", "2c", 0.25, 0.25, 0.6045], ["Sn", "2c", 0.25, 0.25, 0.8729], ["As", "2b", 0.75, 0.25, 0.5]], "relaxed_in": "r²SCAN", "starting_structure": "a calculated one from the Open Quantum Materials Database"}, "ground_state": {"method": "r²SCAN", "program": "dft", "energy_above_hull_meV_per_atom": 70, "magnetic_order": "none"}, "notes_on_the_results": {"notes": ["In 10²¹ V/m², Vzz comes out as +3.25 (asymmetry 0.00) at Pd1 and +1.2 (asymmetry 0.00) at Pd2. That isn't given as a value, since it's what is left of large parts that cancel, on which our codes have disagreed.", "By Löwdin's projections, As's p orbital along the axis of Vzz holds 1.32 electrons, and the two across it 1.13 each on average. These counts move charge from anions to cations, so they compare only between sites with like neighbours, and to about 0.03 electron. In our tests an imbalance of under 0.2 electron followed the gradient poorly.", "At Sr and Sn, a coarser mesh of k-points may change the gradient by up to a quarter, or by 0.04 × 10²¹ V/m² where it is small."]}, "run_times": {"this_property": ["r²SCAN single point with electric field gradients, 2 runs (10 atoms): 17 s (968 k-points) and 28 s (1,800 k-points) on 16 vCPUs (Intel Xeon).", "r²SCAN single point (10 atoms, 384 k-points): 38 s on 4 vCPUs (Intel Xeon).", "Together these used 15 vCPU-minutes."]}}